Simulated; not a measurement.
{"fragment": "Ti(cyclo[CCHCHCHCHCH])", "formula": "TiC6H5", "face": "γ-TiAl(110)", "about": "Part of a network of reactions for the thermal atomic layer deposition of TiAl on itself. The slab was cut from the crystal at rev-vdW-DF2's lattice (a = 2.808, c = 4.064 Å), and is 8.4 Å thick, with its lowest 57% of atoms held and Al outermost. Its indices are those of the usual four-atom cell, whose a is √2 times that one. In rev-vdW-DF2 it had the lowest surface energy, by only 1 to 3%, of 8 endings of 5 low-index faces that aren't polar, each in its smallest cell, at chemical potentials midway between those of the film's equilibria with its two neighbouring solids. In rev-vdW-DF2's tests of this slab with Cl, CO and an adatom, a finer k-mesh than the energies' moved an energy of adsorption by up to 0.02 eV (1.3%), a wider cell (where the site was the same) by 0.02 eV (1.4%), and more held layers by 0.09 eV (6.0%), where the percentages are of those energies' mean size. The film is taken to be this form of the crystal, though it may grow in another, or be amorphous. The clean slab has no moment in rev-vdW-DF2, but r²SCAN+rVV10 has a magnetic state that is 5 meV an atom lower, which isn't used.", "method": "Plane-wave PAW DFT. rev-vdW-DF2 made the structures and vibrations, from starts that learned potentials proposed, and r²SCAN+rVV10, optB88-vdW and RPBE are single points on those structures. optB88-vdW is close kin to rev-vdW-DF2, so their agreement shows little, and RPBE has no dispersion, so it binds large fragments too weakly. A star marks what is adsorbed. Each fragment is alone in its cell on a clean face, where a film that grows is crowded and rough. Energies are electronic, with no zero-point energy unless they say so. The slab is Al48Ti36, with its lowest 48 atoms held, in a cell of 1.37 nm² by 25 Å, with a dipole correction. Its k-mesh is 2×2 shifted for structures and 3×3 for energies, which are extrapolated from a Gaussian smearing of 0.2 eV. Each energy had a search for lower electronic states. rev-vdW-DF2's also tested for a magnet, and the other methods have spin only where it found one. Free molecules and solids were relaxed in rev-vdW-DF2 too, in cells and meshes of their own, and each method has one cutoff for them and the slab. Atoms count as bonded within 1.22 times the sum of their covalent radii plus 0.1 Å, and hollows of different stacking aren't told apart. Wavenumbers are with the slab held still, so by the reduced mass the stretch of a bond to one of its atoms is too low, by up to about half where that atom is much the lighter.", "search": "The learned potential PET-MAD relaxed 112 starts, which were made by docking it at random sites. It then tried 96 changes to the lowest. Another learned potential relaxed 144 more starts. DFT relaxed 2 of the proposed structures.", "known_errors": ["Against 9 binding energies of H, O and small molecules on Ru, Rh and Ir, derived from measurements, the mean absolute error was 0.33 eV (29% of the mean size) in rev-vdW-DF2, 0.49 (43%) in r²SCAN+rVV10, 0.33 (29%) in optB88-vdW and 0.29 (25%) in RPBE. In rev-vdW-DF2, all of them were too strong. RPBE's error is mostly that of NH₃ and two alkanes, which it binds too weakly or not at all. In rev-vdW-DF2, 7 differences between them of over 0.2 eV (0.61 on average) were 25% off, and 100% had the right sign. So rev-vdW-DF2 missed our pass mark (0.2 eV and 25%, with differences under 50% off and 85% right in sign). Trends between faces are barely tested. No measured case had a halogen, a precursor or a large ligand, or was on Mo or a compound.", "In all 26 whole reactions that were checked against tabulated enthalpies (of metal halides, carbonyls and RuO₄), all four methods put the way from the gaseous precursor to the film too far uphill, by a mean 1.6 to 1.9 eV a molecule (47% to 57% of the mean size). Their spread doesn't show this error, and how it's shared among the steps is unknown.", "A random 75 early fragments were searched again, about three times as hard and from another seed. In rev-vdW-DF2 that found a state over 0.1 eV lower (3% of a mean formation energy) in 6 of them, by at most 0.8 eV. The larger ones among them had had about 50 to 65 starts on PET-MAD, where later ones have 112."], "first_starts_that_became_something_else_on_PET-MAD": {"TiH(cyclo[CCCHCHCHCH])*": 4, "TiH(cyclo[CCHCHCCHCH])*": 2, "TiH(cyclo[CCHCCHCHCH])*": 1, "Ti(cyclo[CCHCHCCHCH])* + H*": 1}, "formation_energy_eV": {"reaction": "Ti(solid) + 6 CH4(g) → Ti(cyclo[CCHCHCHCHCH])* + 9.5 H2(g)", "rev-vdW-DF2": 5.45, "r²SCAN+rVV10": 6.24, "optB88-vdW": 5.38, "RPBE": 6.95, "range": "1.57 eV, 26% of their mean size (0.86 eV without RPBE)", "signs": "agree"}, "in_rev-vdW-DF2": {"bonded": "Ti to 4 Al and 1 Ti; C to 1 Al", "bonds_to_the_slab_Å": {"Ti1–Ti(s)": [2.63], "Ti1–Al(s)": [2.73, 2.76, 2.77, 2.87], "C2–Al(s)": [2.01]}, "own_bonds_Å": {"Ti1–C2": 2.23, "Ti1–C3": 2.31, "C2–C3": 1.46, "Ti1–C5": 2.4, "C3–C5": 1.41, "Ti1–C7": 2.33, "C5–C7": 1.41, "Ti1–C9": 2.37, "C7–C9": 1.43, "Ti1–C11": 2.36, "C2–C11": 1.43, "C9–C11": 1.41}, "bader_charge_e": -0.3, "bader_charges_e": {"Ti1": 0.95, "C2": -0.75, "C3": -0.19, "C5": -0.1, "C7": -0.16, "C9": -0.14, "C11": -0.11}, "work_function_eV": {"clean": 4.29, "with_it": 4.0}, "d_band_centre_of_the_bonded_atoms_when_clean_eV": 1.13, "largest_move_of_a_slab_atom_Å": 0.34, "poses_and_their_eV_above_it_on_the_structures_mesh": [["Ti to 4 Al and 1 Ti; C to 1 Al", 0.0], ["Ti to 4 Al and 2 Ti; C to 2 Al; C to 1 Al", 0.47]], "structure_Å": "Ti1 0.00 0.00 1.22; C2 -1.59 -1.23 2.17; C3 -1.79 0.12 2.67; H4 -2.78 0.59 2.58; C5 -0.76 0.81 3.34; H6 -0.91 1.84 3.66; C7 0.51 0.21 3.48; H8 1.34 0.77 3.91; C9 0.68 -1.18 3.15; H10 1.62 -1.68 3.38; C11 -0.39 -1.88 2.58; H12 -0.22 -2.92 2.28; Ti(s) -0.15 -0.13 -1.41; Al(s) 2.03 -1.49 0.06; Al(s) -2.22 -1.58 0.29; Al(s) 2.10 1.27 0.03; Al(s) -2.11 1.31 0.02"}, "run_times": ["a search for a fragment's poses with the learned potential PET-MAD (96 atoms): 742 s on 16 vCPUs (AMD EPYC).", "relaxations with a learned potential, and not DFT (96 atoms): 30 s on one shared H100.", "rev-vdW-DF2 relaxation of a slab, 3 runs (84 to 96 atoms): 24 to 171 s each on 16 vCPUs (AMD EPYC).", "rev-vdW-DF2 single point on a slab, with a search for lower electronic states, 3 runs (84 to 96 atoms): 22 to 285 s each on 16 vCPUs (AMD EPYC).", "r²SCAN+rVV10 single point on a slab, with a search for lower electronic states, 2 runs (84 to 96 atoms): 85 to 437 s each on 16 vCPUs (AMD EPYC, Intel Xeon).", "optB88-vdW single point on a slab, with a search for lower electronic states, 2 runs (84 to 96 atoms): 35 to 57 s each on 16 vCPUs (AMD EPYC).", "RPBE single point on a slab, with a search for lower electronic states, 2 runs (84 to 96 atoms): 26 to 31 s each on 16 vCPUs (AMD EPYC).", "rev-vdW-DF2 force constants of an adsorbate by finite differences in the DFT code, 2 runs (96 atoms): 470 to 531 s each on 16 vCPUs (AMD EPYC)."]}